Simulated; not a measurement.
{"formula": "AgAlSnSe4", "space_group": "I-4", "property": "band gap under pressure", "method": {"name": "r²SCAN+rVV10, from cells of slightly less and more volume with the shape and atoms relaxed, at 0 K", "program": "dft", "known_error": "In our tests of r²SCAN on nine mostly stiff crystals without moments, the gap's dE/d ln V was on average 1.0 eV from the measured one and its dE/dP 7 meV per GPa, though a soft crystal's error per GPa can be many times that."}, "notes": ["The slopes leave out spin–orbit coupling, which can change them.", "The remaining notes are on the crystal's structure and ground state.", "r²SCAN+rVV10 puts Cu's and Ag's filled d levels too high, so such a compound's gap is typically 0.6 to 1.1 eV too narrow, and can close."], "caution": "Some of these results are doubtful; see the notes after them.", "values": {"gap_slope_with_pressure_meV_per_GPa": 12.7, "gap_slope_with_log_volume_eV": -0.44, "least_direct_gap_slope_with_log_volume_eV": -0.44, "hydrostatic_bulk_modulus_GPa": 34.6}, "structure": {"cell": {"a": 5.907, "c": 10.712}, "sites": [["Ag", "2a", 0, 0, 0], ["Al", "2c", 0, 0.5, 0.25], ["Sn", "2b", 0, 0, 0.5], ["Se", "8g", 0.2465, 0.2402, 0.3563]], "relaxed_in": "r²SCAN+rVV10", "starting_structure": "a calculated one from the Materials Project"}, "ground_state": {"method": "r²SCAN+rVV10", "program": "dft", "energy_above_hull_meV_per_atom": 14, "band_gap_eV": 1.55, "band_gap_with_spin_orbit_eV": 1.46, "magnetic_order": "none"}, "notes_on_the_results": {"notes": ["With 2% less and more volume (steps of 0.02 in ln V), and the shape and atoms relaxed, the pressure changes by +0.72 and −0.66 GPa, which is a bulk modulus of 34.6 GPa. Each 1% of volume changes a by 0.43% and c by 0.14%.", "The r²SCAN+rVV10 gap changes by +8 meV when squeezed and by −9 meV when stretched, so dE/d ln V is −0.44 eV and dE/dP is 12.7 meV per GPa.", "The gap stays direct, so the least direct gap has nearly the same slope.", "A slope of under 1 eV in the volume is within the method's error, so even its sign is unsure."]}, "run_times": {"this_property": ["r²SCAN+rVV10 relaxation in a fixed cell, 5 runs (7 atoms, 200 k-points): from 10 s (1 step) to 17 s (4 steps) on 16 vCPUs (AMD EPYC), summing to 67 s.", "r²SCAN+rVV10 single point with band energies, 3 runs (7 atoms, 4×4×4 k-mesh, bands at 44 k-points): 14 to 18 s each on 4 vCPUs (AMD EPYC), summing to 47 s.", "Together these used 21 vCPU-minutes."]}}